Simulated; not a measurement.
{"formula": "MgMoO4", "space_group": "C2/m", "property": "point defect", "of": {"defect": "Tb on Mg's site", "site": ["Mg", "4i", 0.201, 0, 0.3579]}, "method": {"name": "HSE06 supercell at one k-point, with the atoms held where r²SCAN left them after a search in PBEsol, and corrected for its size, with the 4f electrons of Tb held in the core, as many as Tb³⁺ has", "program": "VASP 6.6.1, with our DFT code for the band gap and the permittivities, and pydefect 0.10.1 for the correction", "known_error": "This sort of defect wasn't checked systematically, but donors' levels deeper than 0.1 eV were 0.3 eV from measured ones on average, and anion vacancies' 0.5 eV; any level at which the 4f shell of Tb gains or loses an electron is missing, and so is any charge that needs one."}, "notes": ["Only the nearest neighbours are listed, so longer bonds may be left out.", "In such a compound of Mo, HSE06's gap may be too wide as well as too narrow, and the levels' depths err with it.", "The remaining notes are on the crystal's structure and ground state.", "In a wide-gap oxide of Ti, V, Nb, Ta, Mo or W, the gap in r²SCAN is typically 0 to 15% below the measured edge of absorption, by our tests."], "caution": "Some of these results are doubtful; see the notes after them.", "structure": {"cell": {"a": 10.289, "b": 9.276, "c": 7.042, "beta": 107.12}, "sites": [["Mg", "4g", 0, 0.1793, 0], ["Mg", "4i", 0.201, 0, 0.3579], ["Mo", "4h", 0, 0.2496, 0.5], ["Mo", "4i", 0.2697, 0, 0.905], ["O", "4i", 0.1407, 0, 0.0392], ["O", "4i", 0.1995, 0, 0.6453], ["O", "8j", 0.0417, 0.1527, 0.3037], ["O", "8j", 0.1343, 0.3441, 0.0282], ["O", "8j", 0.1419, 0.3555, 0.6084]], "relaxed_in": "r²SCAN", "starting_structure": "a measured one from the Crystallography Open Database"}, "values": {"host_band_gap_eV": 5.2, "stable_charges": [1, 0], "further_charges_may_be_stable": true, "transition_levels": [{"charges": "+1/0", "above_valence_band_eV": 4.38, "below_conduction_band_eV": 0.82}]}, "ground_state": {"method": "r²SCAN", "program": "our DFT code", "energy_above_hull_meV_per_atom": 0, "magnetic_order": "none"}, "notes_on_the_results": {"notes": ["Charges from +1 to −1 were calculated, in a supercell of 96 atoms whose images lie 10.6 Å apart. There, at one mean-value k-point, away from Γ, VASP relaxed ten defect structures with PBEsol, and then, with r²SCAN, the best at each charge that the defect held. A relaxation stops, often at its first step in the second functional, once it is predicted to gain under 4 meV more in the first or 8 meV in the second, and that gain is counted. One that runs out of steps may have up to 50 meV left. The size correction (after Kumagai and Oba) uses a static permittivity of 6.8 to 7.3 by axis. Of two sites it is on the one that is lowest at a charge of +1, by 0.24 eV in PBEsol. Its other charges were started only there, and on another site its levels may differ.", "VASP then ran HSE06 on two of the defect's structures and on the perfect cell, with the atoms held. Those are the states that were stable in r²SCAN or might become so, and the hybrid hasn't tested any other charge. The valence-band top is the perfect cell's highest level, moved by r²SCAN's step from its k-point to the true top, and the gap of 5.2 eV is HSE06's by our DFT code.", "As the Fermi level rises through the gap, the defect's charge goes from +1 to 0. (+1/0) lies 4.38 eV above the valence-band top and 0.82 eV below the conduction-band bottom. No negative state was found to be stable in the gap (but no starting structure put a second electron into the first one's distortion).", "Counting from the valence-band top, the study from r²SCAN's energies, in the same gap, has (+1/0) at 3.56 eV. That study's energy at a charge of 0 isn't plain r²SCAN's, whose self-interaction tends to spread a carrier. The trapped electron's energy is taken from its orbital, as calculated in the same structure without that carrier.", "At a charge of +1, it has 6 O at 2.17 to 2.28 Å, where Mg had 6 O at 2.03 to 2.14 Å. At a charge of 0, with one unpaired electron and 85% of the atoms' spin on one Mo, it has 6 O at 2.09 to 2.34 Å, where Mg had 6 O at 2.03 to 2.14 Å.", "At a charge of 0, HSE06 leaves a force of 0.9 eV/Å, net of any in the perfect cell, on an atom, so that state might gain up to some tenths of an eV by relaxing. With self-interaction taken out, the study in r²SCAN traps an electron 1.63 eV from the conduction-band bottom, at a charge of 0. Methods can differ by half an eV or more on such a carrier, even on one structure.", "The 4f electrons of Tb are held in the core, so any band edge, level or trapping that they would bring is left out. At a charge of −1 the extra electrons spread widely from each of the search's usual starting structures that settled in PBEsol, whose conduction band lies too low. So four distorted starting structures were relaxed again at a k-point where that band lies 0.05 eV higher. None gave a settled structure with those electrons localised in the gap. A DX centre isn't ruled out."]}, "run_times": {"this_property": ["Our DFT code, r²SCAN single point (24 atoms, 36 k-points): 21 s on 4 vCPUs (Intel Xeon Platinum 8259CL).", "Our DFT code, HSE06 single point with band energies (24 atoms, 18 k-points, bands at 5 k-points): 87 s on 16 vCPUs (AMD EPYC).", "Our DFT code, r²SCAN single point with band energies (24 atoms, 75 k-points, bands at 4 k-points): 7 s on 16 vCPUs (AMD EPYC).", "Our DFT code, r²SCAN DFPT Γ-point phonons, permittivity and Born charges with their ground state (24 atoms, 36 k-points, further k-points of its own for the field's response): 3.5 min on 4 vCPUs (Intel Xeon Platinum 8375C).", "pydefect, finite-size charge corrections, 19 runs: 2 to 5 s each on 4 vCPUs, summing to 49 s.", "Its runs, timed or not, include those on the perfect crystal, and the semilocal search for the defect's structures."]}}